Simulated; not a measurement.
{"reaction": "Ti(NEt2)4 + H2 → TiH(NEt2)3 + HNEt2", "what": "Exchange of NEt2 in tetrakis(diethylamido)titanium with H2, in the gas", "ligands": {"NEt2": "diethylamido"}, "about": "Each species is calculated as one uncharged molecule in vacuum, in its lowest form found, whatever its form in a real solid, liquid or vapour. Molecules are chosen to fill series, and some have never been made.", "series": ["Exchange of X in TiX4 with H2, in the gas", "Exchange of NEt2 in Ti(NEt2)4 with a co-reactant, in the gas"], "method": {"program": "The DFT code, in Gaussian basis sets, with all electrons and scalar relativity (X2C).", "structures": "Shapes, conformers and spins were searched with the learned potential OrbMol-v2. The lowest few of each spin were then relaxed in PBE0-D3(BJ), which also gave the harmonic vibrations. That used x2c-TZVPPall on C and H, and the energies' basis on other atoms.", "energies": "Single points on those structures, each with a search for lower electronic states, in x2c-TZVPPall (quadruple zeta from K on) with added diffuse functions, and with no counterpoise correction. Open shells are unrestricted, and so is a singlet where that lowers it. Each species has the spin that is lowest in ωB97M-V, which is the main method. ωB97M(2) is a double hybrid.", "thermal_terms": "An ideal gas at 1 bar, of rigid rotors with PBE0-D3(BJ)'s unscaled harmonic vibrations. The entropy of modes under about 100 cm⁻¹ is damped by Grimme's formula. Only one conformer counts, so entropies and free energies of floppy molecules are rough. All the methods share these terms, and the spin–orbit shift.", "charges_and_bond_orders": "Intrinsic charges and spin populations come from the DFT code's own form of intrinsic atomic orbitals, and bond orders are Wiberg–Mayer indices in similar orbitals.", "spin_orbit_coupling": "Only degenerate radicals' first-order lowering is counted, from their PBE0 orbitals, or for a free atom from the DFT code's built-in PBE atom."}, "check_against_measurements": "This reaction counts as unchecked, as the check had too few cases like it. On 30 measured exchange enthalpies (nearly all the mean, per ligand, of replacing all of a centre's halides, methyls or hydrides with HF or water), ωB97M-V is off by a mean of 5 kJ/mol (11%), and passes the marks that were set beforehand.", "check_of_the_search": "Of 139 random reactions that were searched again, with 2.5 times the effort and other random starts, 0 of 263 species and 2 of 32 saddles came out over 4 kJ/mol lower. The largest fall in a barrier was 41 kJ/mol (13%). The reaction enthalpies moved by a mean of 0.1 kJ/mol (0.04%). That leaves out 1 whose repeat hadn't ended.", "products_less_reactants": {"enthalpy_at_298_K_kJ_per_mol": {"ωB97M-V": 70.5, "PBE0-D3(BJ)": 71.7, "r²SCAN-D4": 80.0, "ωB97M(2)": 75.3}, "agreement": "The 4 values agree on its sign. They span 10 kJ/mol, or 14% of ωB97M-V's.", "its_parts_kJ_per_mol": {"ωB97M-V electronic energy": 59.9, "spin–orbit shift": 0.0, "PBE0-D3(BJ) zero-point energy": 16.9, "heating to 298 K": -6.4}, "PBE0-D3(BJ)_entropy_at_298_K_J_per_mol_K": 70, "ωB97M-V_Gibbs_energy_at_1_bar_kJ_per_mol": {"298 K": 50, "500 K": 35, "700 K": 22}, "D3(BJ)_dispersion's_part_of_PBE0's_value_kJ_per_mol": 37.1}, "barrier": {"path": "One step, in the reactant's spin, in which one molecule of the co-reactant binds to the centre, and passes a hydrogen to the leaving ligand's donor atom. No other mechanism was searched, and one may be faster.", "search": "It's the lowest found in 48 tries with the learned potential OrbMol-v2, refined in PBE0-D3(BJ). Only the potential's own saddle, which lies close by, was followed downhill to both sides.", "check_against_measurements": "This kind of step is unchecked, as the check had no such case. A check on 9 measured activation energies (of β-hydride elimination from alkyls of B, Al and Ga, and of the decay of SiH4, Si2H6 and GeH4) missed its marks, as only 5 gave a saddle in PBE0. With ωB97M-V added for such saddles, 9 of the same cases give one, and ωB97M-V is off by a mean of 10 kJ/mol (6.3%), and most on Si2H6, whose saddle lies under its products. Its changes between like molecules are 83% off, and too few are clear for a verdict.", "from_the_separate_reactants_to_the_saddle_without_tunnelling": {"enthalpy_at_298_K_kJ_per_mol": {"ωB97M-V": 117.3, "PBE0-D3(BJ)": 103.2, "r²SCAN-D4": 103.2, "ωB97M(2)": 114.0}, "agreement": "The 4 values agree on its sign. They span 14 kJ/mol, or 12% of ωB97M-V's.", "its_parts_kJ_per_mol": {"ωB97M-V electronic energy": 114.0, "spin–orbit shift": 0.0, "PBE0-D3(BJ) zero-point energy": 12.1, "heating to 298 K": -8.8}, "PBE0-D3(BJ)_entropy_at_298_K_J_per_mol_K": -137, "ωB97M-V_Gibbs_energy_at_1_bar_kJ_per_mol": {"298 K": 158, "500 K": 186, "700 K": 215}, "D3(BJ)_dispersion's_part_of_PBE0's_value_kJ_per_mol": -9.8}, "saddle_in_PBE0-D3(BJ)": {"imaginary_wavenumber_cm⁻¹": 1144, "breaking": [{"bond": "H–H", "length_Å": 1.024, "order": 0.46}, {"bond": "Ti–N", "length_Å": 2.135, "order": 0.47}], "forming": [{"bond": "N–H", "length_Å": 1.312, "order": 0.39}, {"bond": "Ti–H", "length_Å": 2.071, "order": 0.21}], "moving_hydrogen's_intrinsic_charge_e": 0.15, "centre's_intrinsic_charge_e": 1.28, "atoms_Å": "Ti 0.000 0.000 0.000; C 2.604 -0.455 3.143; C 1.374 0.230 2.564; N 0.535 -0.620 1.738; C 0.102 -1.833 2.401; C -0.779 -1.605 3.622; H 2.342 -1.196 3.901; H 3.178 -0.963 2.366; H 3.252 0.284 3.619; H 0.799 0.669 3.392; H 1.696 1.078 1.956; H 0.971 -2.435 2.700; H -0.444 -2.429 1.671; H -1.096 -2.561 4.044; H -0.258 -1.055 4.408; H -1.675 -1.040 3.354; C 3.132 -1.920 -0.542; C 2.906 -0.418 -0.612; N 1.568 -0.070 -1.042; C 1.406 0.015 -2.484; C 1.975 1.289 -3.088; H 2.953 -2.391 -1.511; H 2.447 -2.362 0.183; H 4.157 -2.151 -0.241; H 3.093 0.021 0.370; H 3.642 0.035 -1.288; H 0.339 -0.036 -2.722; H 1.866 -0.862 -2.962; H 3.037 1.403 -2.863; H 1.450 2.160 -2.692; H 1.862 1.285 -4.174; C -3.612 -0.931 -0.834; C -2.484 -1.220 0.144; N -1.181 -1.398 -0.459; C -1.052 -2.448 -1.439; C -1.267 -3.847 -0.880; H -3.358 -0.073 -1.460; H -4.535 -0.711 -0.295; H -3.806 -1.785 -1.485; H -2.748 -2.086 0.769; H -2.414 -0.381 0.853; H -0.046 -2.386 -1.860; H -1.745 -2.285 -2.277; H -1.133 -4.593 -1.665; H -2.273 -3.971 -0.475; H -0.552 -4.059 -0.082; C 1.589 3.382 0.602; C 0.165 3.160 0.124; N -0.480 1.975 0.656; C -1.227 2.189 1.881; C -2.603 2.799 1.656; H 1.637 3.458 1.691; H 2.231 2.558 0.284; H 1.995 4.307 0.185; H 0.169 3.069 -0.971; H -0.438 4.049 0.352; H -0.647 2.826 2.563; H -1.336 1.231 2.396; H -2.534 3.762 1.146; H -3.220 2.141 1.040; H -3.119 2.960 2.606; H -1.134 1.103 -1.336; H -1.096 1.587 -0.435"}}, "rates": {"method": "Transition-state theory for this one path, with no tunnelling or recrossing, for a free precursor molecule in 100 Pa of the co-reactant. It's capped where the step or its reverse would outrun the collisions of hard spheres 5 Å across. It's the forward rate alone, in the high-pressure limit, so a small molecule at a reactor's pressure can be far slower, and a surface far faster. The rates aren't checked against measurements, and an error of 10 kJ/mol changes one 8-fold at 300 °C. The methods share their entropies, whose error can be tenfold too, and isn't in the spread.", "200 °C": {"log10_of_the_rate_per_s": {"ωB97M-V": -10.2, "PBE0-D3(BJ)": -8.6, "r²SCAN-D4": -8.6, "ωB97M(2)": -9.8}, "spread_across_methods_in_powers_of_ten": 1.6, "in_ωB97M-V": {"set_by": "the saddle", "ΔH_kJ_per_mol": 114, "log10_of_the_prefactor_of_exp(−ΔH/RT)_per_s": 2.5}}, "300 °C": {"log10_of_the_rate_per_s": {"ωB97M-V": -7.9, "PBE0-D3(BJ)": -6.6, "r²SCAN-D4": -6.6, "ωB97M(2)": -7.6}, "spread_across_methods_in_powers_of_ten": 1.3, "in_ωB97M-V": {"set_by": "the saddle", "ΔH_kJ_per_mol": 113, "log10_of_the_prefactor_of_exp(−ΔH/RT)_per_s": 2.5}}, "400 °C": {"log10_of_the_rate_per_s": {"ωB97M-V": -6.2, "PBE0-D3(BJ)": -5.2, "r²SCAN-D4": -5.1, "ωB97M(2)": -6.0}, "spread_across_methods_in_powers_of_ten": 1.1, "in_ωB97M-V": {"set_by": "the saddle", "ΔH_kJ_per_mol": 113, "log10_of_the_prefactor_of_exp(−ΔH/RT)_per_s": 2.5}}}, "species": [{"species": "Ti(NEt2)4", "name": "tetrakis(diethylamido)titanium", "formula": "C16H40N4Ti", "spin": "singlet", "starts_relaxed": {"by the learned potential": 104, "by DFT, until clearly higher": 2}, "in_PBE0-D3(BJ)": {"bonds_to_the_centre": [{"ligand": "NEt2", "count": 2, "distances_Å": {"Ti–N": 1.918}, "bond_order": 0.95, "relaxed_force_constant_N_per_m": 285, "ligand's_intrinsic_charge_e": -0.34}, {"ligand": "NEt2", "count": 2, "distances_Å": {"Ti–N": 1.902}, "bond_order": 0.95, "relaxed_force_constant_N_per_m": 295, "ligand's_intrinsic_charge_e": -0.32}], "angles_degrees": {"N–Ti–N": [107, 108, 109, 112]}, "centre's_charge_e": {"intrinsic": 1.32, "Bader": 2.12}, "dipole_moment_D": 0.37, "highest_filled_level_eV": -5.61, "orbital_gap_eV": 5.08, "zero_point_energy_kJ_per_mol": 1457.2, "entropy_at_298_K_J_per_mol_K": 799, "strongest_harmonic_infrared_bands_[cm⁻¹,km/mol]": [[905, 214], [1038, 190], [1225, 176], [3046, 206], [3122, 323]], "atoms_Å": "Ti 0.000 0.000 0.000; C 2.257 0.825 2.154; C 1.518 -0.439 2.549; N 0.357 -0.738 1.734; C -0.447 -1.796 2.317; C -1.344 -1.332 3.457; H 2.619 0.772 1.126; H 1.613 1.701 2.236; H 3.118 0.973 2.809; H 2.218 -1.291 2.529; H 1.211 -0.339 3.599; H 0.211 -2.602 2.679; H -1.067 -2.243 1.537; H -1.913 -2.169 3.868; H -0.770 -0.889 4.272; H -2.053 -0.580 3.102; C 3.493 -1.555 -0.693; C 2.094 -1.367 -1.260; N 1.543 -0.033 -1.111; C 2.240 1.026 -1.799; C 2.138 0.950 -3.316; H 3.515 -1.311 0.370; H 4.226 -0.925 -1.201; H 3.812 -2.592 -0.813; H 2.085 -1.677 -2.315; H 1.420 -2.070 -0.751; H 3.300 1.050 -1.509; H 1.821 1.975 -1.460; H 1.092 0.961 -3.630; H 2.597 0.040 -3.708; H 2.645 1.800 -3.778; C -3.744 -0.296 -1.064; C -2.673 -0.984 -0.229; N -1.363 -1.038 -0.843; C -1.265 -1.848 -2.036; C -1.378 -3.345 -1.777; H -3.439 0.722 -1.310; H -4.685 -0.250 -0.512; H -3.937 -0.828 -1.997; H -3.017 -1.993 0.043; H -2.582 -0.449 0.723; H -0.304 -1.640 -2.509; H -2.027 -1.552 -2.771; H -1.262 -3.906 -2.707; H -2.348 -3.612 -1.352; H -0.605 -3.672 -1.079; C -0.343 3.837 -1.093; C -0.983 2.463 -0.958; N -0.657 1.768 0.272; C -1.049 2.433 1.493; C -2.547 2.670 1.629; H -0.740 4.536 -0.354; H 0.738 3.783 -0.950; H -0.540 4.255 -2.082; H -0.658 1.837 -1.799; H -2.070 2.568 -1.083; H -0.527 3.396 1.596; H -0.713 1.813 2.326; H -2.927 3.341 0.857; H -3.098 1.730 1.556; H -2.772 3.123 2.597"}}, {"species": "H2", "name": "hydrogen", "formula": "H2", "smiles": "[H][H]", "spin": "singlet"}, {"species": "TiH(NEt2)3", "name": "tris(diethylamido)hydridotitanium", "formula": "C12H31N3Ti", "spin": "singlet", "starts_relaxed": {"by the learned potential": 56, "by DFT, until clearly higher": 2}, "in_PBE0-D3(BJ)": {"bonds_to_the_centre": [{"ligand": "H", "count": 1, "distances_Å": {"Ti–H": 1.747}, "bond_order": 0.76, "relaxed_force_constant_N_per_m": 148, "ligand's_intrinsic_charge_e": -0.4}, {"ligand": "NEt2", "count": 3, "distances_Å": {"Ti–N": 1.877}, "bond_order": 1.03, "relaxed_force_constant_N_per_m": 323, "ligand's_intrinsic_charge_e": -0.27}], "angles_degrees": {"H–Ti–N": [109], "N–Ti–N": [110]}, "centre's_charge_e": {"intrinsic": 1.2, "Bader": 2.03}, "dipole_moment_D": 2.05, "highest_filled_level_eV": -6.22, "orbital_gap_eV": 5.79, "zero_point_energy_kJ_per_mol": 1108.0, "entropy_at_298_K_J_per_mol_K": 666, "strongest_harmonic_infrared_bands_[cm⁻¹,km/mol]": [[642, 246], [1039, 209], [1621, 363], [3009, 256], [3123, 259]], "atoms_Å": "Ti 0.000 0.000 0.000; H 0.108 -1.565 0.769; C 1.996 3.398 -0.059; C 1.634 2.368 1.002; N 1.494 1.032 0.475; C 2.719 0.332 0.135; C 3.553 -0.089 1.334; H 1.228 3.427 -0.834; H 2.949 3.167 -0.537; H 2.079 4.394 0.382; H 2.383 2.391 1.804; H 0.684 2.651 1.462; H 3.330 0.930 -0.555; H 2.446 -0.574 -0.427; H 2.970 -0.741 1.986; H 3.883 0.772 1.917; H 4.445 -0.629 1.009; C -0.692 -2.428 -2.837; C -1.134 -1.101 -2.242; N -0.044 -0.222 -1.864; C 0.713 0.374 -2.938; C -0.028 1.502 -3.642; H -0.123 -2.286 -3.758; H -1.558 -3.048 -3.077; H -0.065 -2.967 -2.126; H -1.728 -1.312 -1.339; H -1.824 -0.592 -2.931; H 1.005 -0.387 -3.673; H 1.642 0.767 -2.519; H 0.586 1.929 -4.438; H -0.273 2.294 -2.932; H -0.959 1.154 -4.093; C -2.521 3.024 -0.182; C -2.644 1.508 -0.147; N -1.567 0.864 0.566; C -1.597 0.953 2.014; C -2.695 0.130 2.669; H -2.533 3.453 0.822; H -1.585 3.317 -0.662; H -3.349 3.467 -0.740; H -2.645 1.128 -1.172; H -3.614 1.229 0.284; H -1.671 2.001 2.339; H -0.628 0.596 2.396; H -3.687 0.459 2.354; H -2.583 -0.922 2.405; H -2.647 0.224 3.756"}}, {"species": "HNEt2", "name": "diethylamine", "formula": "C4H11N", "smiles": "CCNCC", "spin": "singlet"}], "run_times": ["search over shapes, conformers and spins, with the learned potential OrbMol-v2, 4 runs (2 to 61 atoms): 10 to 3,073 s each on 4 vCPUs (AMD EPYC).", "PBE0-D3(BJ) relaxations and vibrations, in the DFT code (61 atoms): 1,151 s on 32 vCPUs (AMD EPYC).", "single points in four functionals, with PBE0's charges and bond orders, in the DFT code, 2 runs (61 to 63 atoms): 461 to 467 s each on 32 vCPUs (AMD EPYC).", "PBE0-D3(BJ) relaxations and vibrations, in the DFT code, 2 runs (2 to 16 atoms): 3 to 40 s each on 4 vCPUs (AMD EPYC).", "single points in four functionals, with PBE0's charges and bond orders, in the DFT code, 2 runs (2 to 16 atoms): 10 to 66 s each on 4 vCPUs (AMD EPYC).", "PBE0-D3(BJ) relaxations and vibrations, in the DFT code (47 atoms): 1,120 s on 16 vCPUs (AMD EPYC).", "single points in four functionals, with PBE0's charges and bond orders, in the DFT code (47 atoms): 452 s on 16 vCPUs (AMD EPYC).", "search for the saddle point, with the learned potential OrbMol-v2 (63 atoms): 5,995 s on 4 vCPUs (AMD EPYC).", "PBE0-D3(BJ) saddle search and vibrations, in the DFT code (63 atoms): 843 s on 32 vCPUs (AMD EPYC)."]}